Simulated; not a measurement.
{"film": "amorphous In–Ga–Zn oxide (In:Ga:Zn = 3:1:1)", "defect": "one H in an oxygen vacancy", "method": "Plane-wave PAW DFT in VASP 6.6.1, with the potentials In_d, Ga_d_GW, Zn, O and H, at 450 eV, in a periodic amorphous cell of about 72 metal atoms, made self-consistent at the one k-point (¼, ¼, ¼). Each run begins with a rough one in PBEsol, which in a charged cell gives a BRMIX warning, as it starts from neutral atoms. Every run is a single point at a structure that r²SCAN relaxed in our DFT code, in a cell that a learned potential had quenched. A defect's structure is a minimum from a search about one site. It needn't be the lowest there, nor its charge the stable one. The cell has one defect for about 100 O, and a uniform background cancels any charge. Its O are matched to the perfect film's by the least movement, which also names any vacant site, and a distance from the defect is from the nearest of that site and its H. r²SCAN and LAK are meta-GGAs, and HSE06 is a screened hybrid. A shift is a core electron's binding energy, as XPS sees it, less its element's mean in the perfect cell. An initial-state shift has no hole, and is that of the depth of r²SCAN's 1s level, for the metals too. A shift with the hole comes from the cost in total energy of taking an electron from one atom's O 1s, In 3d, Ga 2p or Zn 2p shell and out of the cell, while the valence electrons relax, without spin, and the atoms and the other core electrons are held. That cost less the 1s level's depth is set against its mean over eight O, or two atoms of that metal, drawn at random from the perfect cell, and the difference is added to the initial-state shift. A defect's cell is aligned with the perfect one on the levels of the half of the atoms that lie furthest from the defect. The atoms described are any hydroxyl's O, the nearest metal to any H on metal and, where electrons are trapped, the nearby metal or pair of metals whose spheres gain most s electrons in r²SCAN. Beside an H, those must also match the metals that hold the electrons in our DFT code. If that leaves no O or no metal, the most changed one is added, which is that within 4 Å whose 1s level the defect moves most, up or down. In, Ga and Zn count as bonded to O within 2.65, 2.35 and 2.5 Å, and to H within 2.45, 2.2 and 2.25, and H to O within 1.3.", "film's_making": "The film is modelled by 8 cubic, periodic and stoichiometric cells of 168 atoms, with no surface and no hydrogen of their own. A learned potential cooled each from a melt, at 10 K/ps from 1,900 to 700 K, at no pressure. r²SCAN relaxed the cells to zero pressure, though a cube keeps a shear stress of about 1 GPa, and aged them: it put a vacancy (neutral, and +2) or a proton at each O, or a hydride beside each metal atom, relaxed, undid that and relaxed again, and kept any form that was over 0.04 eV lower with no O–O or metal–metal bond. A wider search can still find lower ones. A sputtered or ALD film isn't made so, and its structure may differ.", "known_errors": "An initial-state shift can have the wrong sign beside a defect: in our first 450 or so defects, r²SCAN's hole added 0.4 to 1.0 eV at a hydroxyl, and took 0.3 to 1.0 eV from a metal with trapped electrons, 0.2 ± 0.1 from a hydride's metal and 0.1 ± 0.2 from an O beside a vacancy. Beside a charged defect that was alone, with no free carriers, the shifts would be roughly 0.2 eV higher for each positive charge and lower for each negative one, which can be 100% of them, and that isn't added. The few drawn atoms leave the zero of the shifts with a hole unsure by about 0.04 eV, or 8% of a shift of 0.5 eV. In five defects' cells, a cutoff of 600 eV or four k-points moved r²SCAN's shifts by at most 0.01 eV, or 2% of their mean size. Between gases, such shifts were within about 5% of those of PySCF with all electrons, though each metal had only two or three gases. No larger cell was tried, and no second code has repeated a film.", "lab_check": "Against hydroxyls' measured O 1s shifts in eight crystalline hydroxides and oxyhydroxides, r²SCAN's were 14% (0.16 eV) off on average, mostly too small, which passes our bar of 25%. LAK's and HSE06's were 12% off. In amorphous InGaZnO₄, ZnGa₂O₄ and ZnAl₂O₄, seven separations of O 1s from a metal's line, less the same in that metal's own oxide, were 92% (0.23 eV) off in r²SCAN, which misses that bar, though the sources themselves scatter by 0.1 to 0.3 eV. The shifts of metal–metal bonds in GaSe and InSe had the right sign and were 33% too small, but are too few for a test. No shift at a vacancy or a hydride was checked.", "series": "XPS shifts: single H atoms in oxygen vacancies in amorphous In–Ga–Zn oxide (In:Ga:Zn = 3:1:1)", "cell": {"name": "cell 6, site 152", "atoms_with_no_defect": "In42 Ga14 Zn14 O98", "side_Å": 13.04, "film's_density_g/cm³": 6.27}, "charge": "−1", "hydrogen_is": "H on metal", "metals_about_the_vacant_site_in_the_perfect_film": "In2Zn2", "atoms_within_4_Å_of_the_defect_or_described_below,_by_their_numbers_in_this_cell,_xyz_in_Å": "the vacant site: -0.30 0.01 -0.45; H 167: 0.00 0.00 0.00; Zn 68: -0.14 -1.68 0.20; Zn 65: -0.99 1.17 0.95; In 25: 1.01 1.46 -1.25; O 150: -0.48 0.82 -2.72; O 139: 0.60 2.37 0.79; In 34: -1.66 -1.13 -2.37; O 92: -2.04 -2.01 0.02; O 164: 2.93 0.75 -0.75; O 89: -1.83 0.41 2.49; O 136: -0.20 -2.36 2.03; O 91: -2.38 2.27 0.25; O 80: 1.26 0.04 2.92; O 133: 0.84 -3.07 -0.84; O 117: 1.73 -1.23 -3.05; O 126: -3.56 -0.12 -2.04; Zn 66: 0.48 -2.69 -2.78; Zn 67: -1.28 2.75 -2.72; O 124: 0.32 3.43 -1.82; Zn 56: -3.72 1.50 -0.85; In 9: 1.53 2.08 2.78; In 37: -0.57 -0.92 3.70", "about_this_form": ["In r²SCAN this form's highest filled level lies over the conduction edge or within 0.3 eV of it, so in a larger cell the band may take its electrons.", "Its H is bonded as at charge +1, and metals nearby trap the two further electrons. Except in Ga-rich films with no In, such forms nearly always lie over their site's form at +1 in HSE06, even with the Fermi level at the conduction edge."], "atoms": [{"line": "O 1s of atom 150", "is": "the most changed O within 4 Å", "neighbours_(and_how_many_O_each_metal_has)": "Zn at 2.09 Å (4 O), In at 2.19 Å (5 O), In at 2.25 Å (5 O), In at 2.31 Å (4 O)", "from_the_defect_Å": 2.42, "in_the_perfect_film": "Zn at 2.06 Å (4 O), In at 2.12 Å (5 O), In at 2.19 Å (5 O), In at 2.37 Å (6 O)", "moved_from_there_Å": 0.35, "initial-state_shift_in_r²SCAN_eV": 0.11, "of_which_the_change_from_the_perfect_film_eV": 0.32, "shift_with_the_hole_eV": {"r²SCAN": -0.38, "LAK": -0.4, "HSE06": -0.46}}, {"line": "Zn 2p of atom 68", "is": "the nearest metal to an H on metal", "neighbours": "O at 1.94, 1.95 and 1.99 Å; H at 1.70 Å; nearest metal In at 3.04 Å", "from_the_defect_Å": 1.7, "in_the_perfect_film": "O at 1.92, 1.94, 1.97 and 2.02 Å; nearest metal Zn at 2.93 Å", "moved_from_there_Å": 0.21, "initial-state_shift_in_r²SCAN_eV": 0.67, "of_which_the_change_from_the_perfect_film_eV": 0.79, "shift_with_the_hole_eV": {"r²SCAN": 0.2, "LAK": 0.11, "HSE06": 0.12}}, {"line": "In 3d of atom 34", "is": "a metal with a share of the trapped electrons", "neighbours": "O at 2.16, 2.18, 2.31 and 2.57 Å; nearest metal Zn at 2.68 Å", "from_the_defect_Å": 2.62, "in_the_perfect_film": "O at 2.09, 2.11, 2.12, 2.15 and 2.29 Å; nearest metal Zn at 2.97 Å", "moved_from_there_Å": 0.46, "s_electrons_gained_in_r²SCAN": 0.2, "initial-state_shift_in_r²SCAN_eV": 0.17, "of_which_the_change_from_the_perfect_film_eV": 0.27, "shift_with_the_hole_eV": {"r²SCAN": -0.69, "LAK": -0.71, "HSE06": -0.8}}], "other_atoms_within_4_Å": {"columns": "the atom (and its neighbours), its distance from the defect in Å, its initial-state shift in r²SCAN, and the change in that from the perfect film, in eV", "rows": ["Zn 65 (3 O and 1 H, was 4 O) 1.81 0.83 0.97", "In 25 (5 O and 1 H, was 6 O) 2.10 0.61 0.45", "O 139 (In3Zn) 2.57 0.22 0.27", "O 92 (In2Zn2, was InZn2) 2.71 -0.69 -0.03", "O 164 (In2Ga) 3.11 0.30 0.08", "O 89 (In3Zn) 3.12 0.28 0.01", "O 136 (In3Zn) 3.12 -0.25 -0.28", "O 91 (GaZn2) 3.15 -0.14 0.23", "O 80 (In2Ga) 3.18 0.20 -0.01", "O 133 (InZn3) 3.29 0.46 -0.09", "O 117 (In2Zn) 3.52 -0.26 -0.14", "O 126 (In3Zn) 3.63 0.45 0.07", "Zn 66 (3 O) 3.65 0.62 -0.34", "Zn 67 (4 O) 3.69 0.16 0.16", "O 124 (In3Zn) 3.73 0.04 0.08", "Zn 56 (5 O, was 4 O) 3.76 -0.21 0.11", "In 9 (5 O) 3.80 -0.04 0.10", "In 37 (6 O) 3.85 -0.03 -0.03"]}, "initial-state_shifts_in_r²SCAN_of_the_cell's_97_O": {"mean_change_from_the_perfect_film_of_the_12_within_4_Å_eV": 0.04, "greatest_eV": {"here": 0.81, "at_the_same_sites_in_the_perfect_film": 0.77}, "number_over_+0.8_eV": {"here": 1, "at_the_same_sites_in_the_perfect_film": 0}}, "rough_addition_to_the_shifts_beside_the_defect_if_it_were_alone,_with_no_background_or_free_carriers,_as_a_point_charge_in_the_film's_calculated_static_permittivity_eV": -0.18, "mean_seconds_for_one_hole_on_16_vCPUs,_with_the_last_two_starting_from_r²SCAN's_orbitals": {"the start in PBEsol": 256, "r²SCAN": 398, "LAK": 479, "HSE06": 2518}, "run_times": ["r²SCAN ground state, with core levels and field gradients, in VASP, 2 runs (168 atoms): 881 to 889 s each on 16 vCPUs (AMD EPYC, Intel Xeon).", "single points with a core hole in r²SCAN, then LAK, then HSE06, in VASP, 3 runs (168 atoms): 3,105 to 4,351 s each on 16 vCPUs (AMD EPYC, Intel Xeon).", "LAK ground state, with core levels and field gradients, in VASP (168 atoms): 1,371 s on 16 vCPUs (AMD EPYC).", "HSE06 ground state, with core levels and field gradients, in VASP (168 atoms): 4,242 s on 16 vCPUs (AMD EPYC)."]}